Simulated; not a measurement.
{"formula": "CeYb(PO4)2", "space_group": "C2", "property": "a calculation that gave no result", "of": {"calculation": "a hybrid functional", "settings": {"hybrid": "HSE06"}}, "method": {"name": "a hybrid functional, for the crystal as relaxed in r²SCAN+U (U = 1 eV on Ce)", "program": "dft"}, "notes": ["The remaining notes are on the crystal's structure and ground state.", "r²SCAN binds trivalent Yb too weakly, by about 0.6 eV for each Yb atom beyond its usual error, and divalent YbCl₂ by 0.4, in our tests against measurement. It also puts Yb's filled 4f levels too high, which narrows the gap of a compound of divalent Yb or closes it.", "r²SCAN+U can choose the wrong magnetic order, or give one to a crystal that really has none."], "caution": "The crystal's structure or ground state is in some doubt; see the notes after the results.", "structure": {"cell": {"a": 7.494, "b": 5.036, "c": 7.938, "beta": 91.61}, "sites": [["Ce", "2a", 0, 0, 0], ["Yb", "2b", 0, 0.0149, 0.5], ["P", "4c", 0.1098, 0.4483, 0.2595], ["O", "4c", 0.0534, 0.2597, 0.7452], ["O", "4c", 0.0564, 0.7423, 0.2645], ["O", "4c", 0.2173, 0.3637, 0.417], ["O", "4c", 0.2011, 0.3893, 0.0905]], "relaxed_in": "r²SCAN+U (U = 1 eV on Ce)", "starting_structure": "a calculated one from the Alexandria database"}, "ground_state": {"method": "r²SCAN+U", "program": "dft", "energy_above_hull_meV_per_atom": 34, "magnetic_order": "ferrimagnetic", "kind_of_order_is_decided_in_this_method": false}, "notes_on_the_results": {"notes": ["The electrons did not reach self-consistency.", "The remaining notes are on the crystal's structure and ground state.", "The ground state's Fermi level lies less than 0.1 eV above a gap of about 0.8 eV, with 1 electron between them for every 12 atoms, and less than 0.1 eV below a gap of about 1.6 eV, with 1 hole between them for every 12 atoms.", "The crystal comes out as a metal with its U, which suits insulators: a U favours moments, and an order of charges or orbitals that would open a gap can be missed."]}, "run_times": {"this_calculation": ["HSE06 single point with band energies, with its SCF unconverged, 4 runs (12 atoms, 108 k-points, bands at 3 k-points, spin-polarised): 66 s to 3.1 min each on 16 vCPUs (Intel Xeon), summing to 8.4 min.", "PBEsol+U single point, with its SCF unconverged, 2 runs (12 atoms, 18 k-points, spin-polarised): 45 to 55 s each on 4 vCPUs (Intel Xeon).", "PBEsol+U single point, 2 runs (12 atoms, 18 k-points, spin-polarised): 1.8 min each on 4 vCPUs (Intel Xeon).", "PBEsol+U search for the lowest filling of the orbitals (12 atoms, 18 k-points, spin-polarised, light settings): 4.5 min on 4 vCPUs (Intel Xeon).", "Together these used 2.9 vCPU-hours."]}}